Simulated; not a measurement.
{"formula": "Ca2PbSnCl8", "space_group": "P2/m", "property": "refractive index and optical absorption", "method": {"name": "r²SCAN with spin–orbit coupling, by independent particles, with the shift that would give HSE06's gap without the coupling, and without excitons, local fields or phonons", "program": "dft", "known_error": "In our tests it missed 15 measured gaps of compounds of Tl, Pb or Bi by 0.4 eV on average, mostly too low, and eight refractive indices were 4% too high."}, "notes": ["Each transition is smeared by 0.1 eV, which limits how well an onset is placed.", "In our tests on five halides of Tl or Pb, HSE06's gap with the coupling was 0.4 to 1.0 eV narrower than the measured one.", "The remaining notes are on the crystal's structure and ground state.", "Without spin–orbit coupling, the gap in r²SCAN+rVV10 of a halide of Tl or Pb is typically about 10% too narrow.", "With spin–orbit coupling a gap in r²SCAN+rVV10 is usually too narrow, so it needn't be nearer the real one than the gap without."], "values": {"refractive_index_at_long_wavelengths": 1.9, "electronic_permittivity": 3.6, "refractive_index_at_589_nm": 1.96, "refractive_index_at_589_nm_by_polarisation": {"at 36° from c": 1.94, "at 36° from a": 1.96, "along b": 1.98}, "birefringence_at_long_wavelengths": 0.039, "birefringence_at_589_nm": 0.042, "abbe_number": 20, "onset_of_direct_absorption_at_1_per_μm_eV": 3.88, "onset_above_band_gap_eV": 0.33, "onset_of_direct_absorption_at_10_per_μm_eV": 4.49, "direct_absorption_at_589_nm_per_μm": 0, "efficiency_of_an_ideal_solar_cell_0.5_μm_thick_by_direct_absorption_percent": 0.2}, "structure": {"cell": {"a": 6.322, "b": 8.418, "c": 6.563, "beta": 90.06}, "sites": [["Ca", "2i", 0, 0.2514, 0], ["Pb", "1g", 0.5, 0, 0.5], ["Sn", "1h", 0.5, 0.5, 0.5], ["Cl", "2m", 0.2353, 0, 0.1417], ["Cl", "2n", 0.2369, 0.5, 0.1473], ["Cl", "4o", 0.2431, 0.2539, 0.6573]], "relaxed_in": "r²SCAN+rVV10", "starting_structure": "a calculated one from the Alexandria database"}, "ground_state": {"method": "r²SCAN+rVV10", "program": "dft", "energy_above_hull_meV_per_atom": 50, "magnetic_order": "none"}, "notes_on_the_results": {"notes": ["Every transition is moved up by 0.54 eV, which without the coupling would make the least direct gap 4.05 eV, as in HSE06. The coupling narrows r²SCAN's least direct gap by 0.47 eV, to 3.03 eV, which the shift makes 3.57 eV. It narrows r²SCAN's band gap by 0.47 eV, and the same change turns the 4.01 eV in HSE06 into 3.55 eV.", "Direct absorption that is under 1 per μm, but can still matter in a thick piece, begins at the least direct gap of 3.57 eV.", "Some polarisation reaches 1 per μm at 3.80 eV, and at 4.41 eV all of them do, a spread of 0.61 eV. The first polarisation lies at 13° from c and the last along b, 90° apart. In between, the strongest absorption falls back to 0.53 per μm, at 4.32 eV.", "Up to 11 eV, the mean ε₂, smoothed by 0.1 eV, has peaks of 3.5 at 4.8 eV, 3.1 at 5.4 eV, 4.3 at 7.6 eV and 2.9 at 10.5 eV.", "Without the coupling, by the same functional and shift, absorption would reach 1 per μm at 4.26 eV, which is 0.25 eV above its band gap of 4.01 eV; the spread between polarisations would be 0.53 eV; the index at 589 nm would be 1.94; the Abbe number would be 22.3; a film's efficiency would be 0.0%."]}, "run_times": {"this_property": ["r²SCAN single point, 2 runs (12 atoms): 16 s (36 k-points) and 24 s (108 k-points) on 4 vCPUs (Intel Xeon).", "r²SCAN single point with band energies (12 atoms, 36 k-points, bands at 89 k-points): 12 s on 16 vCPUs (Intel Xeon).", "r²SCAN single point with band energies (12 atoms, 36 k-points, bands at 36 k-points): 25 s on 4 vCPUs (Intel Xeon).", "HSE06 single point with band energies (12 atoms, 16 k-points, bands at 4 k-points): 17 s on 16 vCPUs (Intel Xeon).", "r²SCAN+SOC single point with band energies (12 atoms, 36 k-points, with a search for the band edges over many further k-points): 27 s on 16 vCPUs (Intel Xeon).", "r²SCAN+SOC single point with independent-particle optics (12 atoms, 36 k-points, 972-point k-mesh for the optics, 248 bands): 11 min on 16 vCPUs (Intel Xeon).", "r²SCAN single point with independent-particle optics (12 atoms, 36 k-points, 972-point k-mesh for the optics, 124 bands): 92 s on 16 vCPUs (AMD EPYC).", "r²SCAN single point with independent-particle optics (12 atoms, 54 k-points, 124 bands, k·p interpolation between the k-points): 2.1 min on 4 vCPUs (Intel Xeon).", "Together these used 3.8 vCPU-hours."]}}